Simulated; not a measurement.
{"formula": "Ca3Ga2N4", "space_group": "C2/c", "property": "Seebeck coefficient against doping and temperature", "of": {"carriers": "electrons"}, "method": {"name": "Boltzmann equation at a constant relaxation time, on r²SCAN's bands with spin–orbit coupling", "program": "The DFT code and BoltzTraP2 26.3.1"}, "notes": ["BoltzTraP2 interpolated the bands from 203 k-points that symmetry leaves distinct, and misses further points near the edges by about 1 meV.", "Each mass is that of one parabolic band with as many electrons and the same conductivity or Seebeck coefficient.", "The values without an axis are for grains of all orientations side by side. In so low a symmetry the axes are the conductivity's principal ones, which are found anew at each doping and temperature.", "While one sign of carrier conducts, the coefficient depends on how the relaxation time changes with energy, and not on its length. The second set of values has scattering in proportion to the density of states, which in doped crystals missed measurements by more, nearly always falling short, and sometimes had the wrong sign.", "Doping only moves the Fermi level in the static crystal's bands, which is crude at 10²¹ per cm³. Phonon drag and polarons are left out, and whether the crystal can be so doped or so heated isn't calculated.", "The remaining notes are on the crystal's structure and ground state.", "The gap in r²SCAN is typically 20 to 30% too narrow, by our tests."], "caution": "Some of these results are doubtful; see the notes after them.", "values": {"net_doping_per_cm3": [1e+18, 1e+19, 1e+20, 1e+21], "seebeck_coefficient_microvolt_per_K": {"300 K": [-330, -149, -43, null], "600 K": [-424, -233, -93, null], "900 K": [-495, -302, -148, -91]}, "seebeck_coefficient_with_scattering_by_density_of_states_microvolt_per_K": {"300 K": [-278, -107, -13, null], "600 K": [-366, -177, -24, null], "900 K": [-419, -225, -53, 37]}, "seebeck_coefficient_by_axis_microvolt_per_K": {"best conducting": {"300 K": [-330, -149, -44, null], "600 K": [-425, -235, -99, null], "900 K": [-500, -308, -157, -91]}, "second": {"300 K": [-330, -149, -42, null], "600 K": [-423, -232, -88, null], "900 K": [-491, -298, -141, -89]}, "third": {"300 K": [-329, -149, -42, null], "600 K": [-422, -231, -90, null], "900 K": [-492, -299, -145, -93]}}, "conductivity_over_relaxation_time_1e18_per_ohm_m_s": {"300 K": [0.098, 0.95, 8.0, null], "600 K": [0.09, 0.88, 7.2, null], "900 K": [0.077, 0.76, 6.1, 31]}, "conductivity_over_relaxation_time_by_axis_1e18_per_ohm_m_s": {"best conducting": {"300 K": [0.11, 1.1, 9.2, null], "600 K": [0.1, 1.0, 8.4, null], "900 K": [0.089, 0.88, 7.3, 40]}, "second": {"300 K": [0.1, 1.0, 8.4, null], "600 K": [0.095, 0.93, 7.5, null], "900 K": [0.08, 0.78, 6.3, 28]}, "third": {"300 K": [0.08, 0.77, 6.4, null], "600 K": [0.073, 0.71, 5.7, null], "900 K": [0.062, 0.61, 4.8, 23]}}, "fermi_level_above_the_conduction_band_bottom_eV": {"300 K": [-0.03, 0.05, 0.25, null], "600 K": [-0.12, 0.01, 0.22, null], "900 K": [-0.25, -0.06, 0.17, 0.49]}, "conductivity_mass_in_electron_masses": {"300 K": [0.29, 0.3, 0.35, null], "600 K": [0.31, 0.32, 0.39, null], "900 K": [0.36, 0.37, 0.46, 0.92]}, "seebeck_mass_in_electron_masses": {"300 K": [0.28, 0.28, 0.31, null], "600 K": [0.29, 0.3, 0.35, null], "900 K": [0.34, 0.34, 0.43, 1.1]}, "highest_power_factor_over_relaxation_time_1e10_W_per_m_K2_s": {"300 K": 4.1, "600 K": 14, "900 K": 25}, "doping_at_that_power_factor_per_cm3": {"300 K": 8e+20, "600 K": 9e+20, "900 K": 1e+21}, "seebeck_coefficient_at_that_power_factor_microvolt_per_K": {"300 K": -38, "600 K": -68, "900 K": -91}, "with_a_coefficient_of_at_least_100_microvolt_per_K": {"highest_power_factor_over_relaxation_time_1e10_W_per_m_K2_s": {"300 K": 2.1, "600 K": 6.1, "900 K": 23}, "doping_at_that_power_factor_per_cm3": {"300 K": 1e+19, "600 K": 6e+19, "900 K": 7e+20}, "seebeck_coefficient_at_that_power_factor_microvolt_per_K": {"300 K": -136, "600 K": -112, "900 K": -100}}, "gap_of_these_bands_eV": 2.56}, "structure": {"cell": {"a": 10.628, "b": 8.321, "c": 5.553, "beta": 91.19}, "sites": [["Ca", "4e", 0, 0.1016, 0.25], ["Ca", "8f", 0.1163, 0.3647, 0.5449], ["Ga", "8f", 0.203, 0.1192, 0.9054], ["N", "8f", 0.1178, 0.325, 0.0185], ["N", "8f", 0.158, 0.0812, 0.568]], "relaxed_in": "r²SCAN", "starting_structure": "a measured one from the Crystallography Open Database"}, "ground_state": {"method": "r²SCAN", "program": "dft", "energy_above_hull_meV_per_atom": 0, "magnetic_order": "none"}, "notes_on_the_results": {"notes": ["The bands have a gap of 2.56 eV, against a gap of 2.56 eV without spin–orbit coupling.", "Within 0.3 eV of their bottom, the conduction bands have minima at Γ (one valley).", "A null Seebeck coefficient at one doping is where the Fermi level would lie over 0.5 eV beyond the gap, which wasn't calculated.", "The highest power factor is sought among the dopings of 10¹⁷ to 10²¹ per cm³ that give the coefficient the carriers' own sign, and leave the Fermi level within 0.5 eV of the gap. At 300, 600 and 900 K it is still rising at one of those limits. At 300, 600 and 900 K its coefficient is under 100 μV/K in size, so the carriers' own conduction of heat would leave a poor thermoelectric."], "on_the_method": {"known_error": "In our only tests with gaps over 1 eV in r²SCAN, on three oxides and TiCoSb, whose gaps reach 2.2 eV, it fell short of all 14 measured coefficients, typically by a third."}}, "run_times": {"this_property": ["r²SCAN+SOC single point with band energies, 3 runs (18 atoms, 36 k-points): from 28 s (bands at 55 k-points) to 36 s (bands at 94 k-points) on 16 vCPUs (AMD EPYC), summing to 98 s.", "BoltzTraP2, band interpolation and Boltzmann transport (18 atoms, 12 bands, 203 irreducible k-points): 6 s on 4 vCPUs (AMD EPYC).", "BoltzTraP2, band interpolation and search for valleys (18 atoms, 12 bands, 203 irreducible k-points): 3 s on 4 vCPUs (AMD EPYC).", "Together these used 27 vCPU-minutes."]}}